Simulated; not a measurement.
{"formula": "C14H12N4O5", "space_group": "P-1", "property": "refractive index and optical absorption", "method": {"name": "r²SCAN+rVV10 by independent particles, moved to HSE06's gap, without excitons, local fields, phonons or spin–orbit coupling", "program": "dft", "known_error": "In our tests on three crystals of molecules or rare-gas atoms the refractive index was 6 to 9% too high, partly because their relaxed cells are denser than the measured ones."}, "notes": ["Local fields, which are strong in a molecule or a molecular ion, would lower the index most along its bonds, and can halve the birefringence, though they hardly changed a carbonate's.", "The onsets rest on HSE06's gap, which is too narrow in such crystals, and leave out excitons, which lower a real edge and so take back much of that error, or reverse it. In our two tests, that gap lay 0.3 and 0.4 eV above the measured edge of absorption.", "Coordinates of k are in the reciprocal axes of the conventional cell."], "caution": "The crystal's structure or ground state is in some doubt; see the notes after the results.", "values": {"refractive_index_at_long_wavelengths": 2.02, "electronic_permittivity": 4.1, "refractive_index_at_589_nm": 2.43, "refractive_index_at_589_nm_by_polarisation": {"at 16° from a": 1.55, "nearly perpendicular to the ac plane": 2.33, "at 25° from c": 3.15}, "birefringence_at_long_wavelengths": 0.924, "birefringence_at_589_nm": 1.601, "abbe_number": null, "onset_of_direct_absorption_at_1_per_μm_eV": 2.34, "onset_above_band_gap_eV": 0.03, "onset_of_direct_absorption_at_10_per_μm_eV": 2.37, "direct_absorption_at_589_nm_per_μm": 0, "efficiency_of_an_ideal_solar_cell_0.5_μm_thick_by_direct_absorption_percent": 15.3}, "structure": {"cell": {"a": 6.848, "b": 7.488, "c": 14.153, "alpha": 97.89, "beta": 97.43, "gamma": 108.68}, "sites": [["C", "2i", 0.0023, 0.1792, 0.2621], ["C", "2i", 0.0264, 0.0464, 0.3194], ["C", "2i", 0.0529, 0.1477, 0.7173], ["C", "2i", 0.0941, 0.8842, 0.833], ["C", "2i", 0.1553, 0.2131, 0.8132], ["C", "2i", 0.175, 0.0824, 0.8753], ["C", "2i", 0.3001, 0.7317, 0.1391], ["C", "2i", 0.317, 0.603, 0.1983], ["C", "2i", 0.3578, 0.733, 0.5968], ["C", "2i", 0.3621, 0.0654, 0.1134], ["C", "2i", 0.372, 0.9297, 0.1759], ["C", "2i", 0.4084, 0.6708, 0.2962], ["C", "2i", 0.4606, -0.0039, 0.2755], ["C", "2i", 0.4807, 0.866, 0.3347], ["H", "2i", 0.0359, 0.2494, 0.6725], ["H", "2i", 0.0597, 0.3307, 0.2934], ["H", "2i", 0.1154, 0.7839, 0.8778], ["H", "2i", 0.2169, 0.7719, 0.5887], ["H", "2i", 0.2348, 0.6821, 0.0624], ["H", "2i", 0.2618, 0.4506, 0.1684], ["H", "2i", 0.315, 0.5784, 0.5899], ["H", "2i", 0.3388, 0.2811, 0.9971], ["H", "2i", 0.439, 0.2182, 0.1436], ["H", "2i", 0.4252, 0.5713, 0.3431], ["H", "2i", 0.4469, 0.7809, 0.5407], ["H", "2i", 0.4456, 0.0832, 0.5898], ["O", "2i", 0.1833, -0.0054, 0.4611], ["O", "2i", 0.1931, 0.2847, 0.4529], ["O", "2i", 0.2194, 0.5211, 0.7877], ["O", "2i", 0.3206, 0.4822, 0.9324], ["O", "2i", 0.4822, 0.8132, 0.6917], ["N", "2i", 0.1404, 0.1127, 0.4175], ["N", "2i", 0.2354, 0.4165, 0.8456], ["N", "2i", 0.267, 0.1378, 0.9697], ["N", "2i", 0.2686, 0.0031, 0.0241]], "relaxed_in": "r²SCAN+rVV10", "starting_structure": "a measured one from the Crystallography Open Database"}, "ground_state": {"method": "r²SCAN+rVV10", "program": "dft", "energy_above_hull_meV_per_atom": 441, "magnetic_order": "none"}, "notes_on_the_results": {"notes": ["Every transition is moved up by 0.70 eV, which makes the least direct gap 2.34 eV, as in HSE06. The band gap in HSE06 is 2.31 eV, and without phonons nothing is absorbed between the two.", "The transition across r²SCAN+rVV10's least direct gap, at the zone-boundary point k = (0.5, 0, −0.5), is weak: its Kane energy 2|p|²/m is 0.18 eV, as a mean over polarisations. The first transition at that point whose mean Kane energy is 1 eV or more lies 0.37 eV higher. But absorption is strong just above that gap, so the transition across the least direct gap doesn't describe the edge.", "Some polarisation reaches 1 per μm at 2.34 eV, and at 2.62 eV all of them do, a spread of 0.28 eV. The first polarisation lies at 34° from b and the last at 11° from a, 83° apart.", "Up to 9 eV, the mean ε₂, smoothed by 0.1 eV, has 7 peaks, of which the lowest in energy and the most prominent are 11 at 2.7 eV, 2.4 at 4.0 eV, 4.1 at 5.3 eV and 2.6 at 6.0 eV.", "The mean index rises by 0.7804 from 656 to 486 nm, for an Abbe number of 1.8, which doesn't count, since the crystal absorbs at or near those wavelengths.", "Sunlight (AM1.5G) offers 8.7 mA/cm² above the band gap of 2.31 eV, of which a film 500 nm thick on a mirror, with no reflection at its front, absorbs 8.3. With only the radiative loss of a perfect absorber with that gap, a film's efficiency would be 15.3%.", "The remaining notes are on the crystal's structure and ground state.", "In our tests on crystals of molecules, so narrow a gap in r²SCAN+rVV10 was typically 25 to 40% narrower than HSE06's, which may itself be too narrow."]}, "run_times": {"this_property": ["HSE06 single point with band energies (70 atoms, 18 k-points, bands at 7 k-points): 68 s on 32 vCPUs (Intel Xeon).", "r²SCAN+rVV10 single point with independent-particle optics (70 atoms, 30 k-points, 283 bands, k·p interpolation between the k-points): 1.8 min on 16 vCPUs (Intel Xeon).", "r²SCAN+rVV10 single point with independent-particle optics (70 atoms, 30 k-points, 1 k-point for the optics, 90 empty bands): 81 s on 16 vCPUs (Intel Xeon).", "Together these used 87 vCPU-minutes."]}}